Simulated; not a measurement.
{"formula": "Y2ScSi2", "space_group": "Immm", "property": "relaxed structure and formation energy", "method": {"name": "r²SCAN", "program": "dft", "known_error": "On alloys and other crystals with few anions or none in our tests, it missed measured formation enthalpies by 0.05 eV per atom and volumes by 1.5% on average. Its competing phases and elements may have used any of our builds. Put on one zero, their energies agreed within 0.13 meV per atom in nine of ten, but about one magnetic run in fifty ended in another state."}, "notes": ["A learned potential took the relaxation's first steps, and DFT finished it. No distortion of lower symmetry was looked for, except any that an order of spins or orbitals brings, so the crystal may be unstable against one.", "The hull is built from a list of measured and predicted phases of these elements, in the same method. Most of those were relaxed by a learned potential and then loosely by DFT, which in a few left the potential's cell as it was.", "In our tests the cohesive energies of 22 transition metals missed by 0.4 eV per atom on average, and a compound carries its elements' errors in proportion.", "The states at the Fermi level are averaged over about 0.1 eV.", "The formation energy is relative to hcp Y (ferromagnetic in r²SCAN, unlike the real metal; the moments lower that metal by about 40 meV per Y atom), hcp Sc (ferromagnetic in r²SCAN, unlike the real metal; the moments lower that metal by about 40 meV per Sc atom) and diamond Si.", "r²SCAN can give a metal moments that are too large, or that the real one lacks, and can choose the wrong order."], "values": {"formation_energy_eV_per_atom": -0.784, "energy_above_hull_meV_per_atom": 47, "cohesive_energy_eV_per_atom": 5.1, "band_gap_eV": 0.0, "states_at_fermi_level_per_eV_per_atom": 0.44, "unenhanced_sommerfeld_coefficient_mJ_per_K2_per_mol_of_atoms": 1.05, "density_g_per_cm3": 4.12, "volume_Å3_per_atom": 22.47, "magnetic_order": "antiferromagnetic", "kind_of_order_is_decided_in_this_method": true, "net_moment_μB_per_formula_unit": 0.0, "dimensions_of_bonding": 3, "is_polar": false, "nearest_neighbours_Å": {"Si–Si": 2.48, "Sc–Si": 2.74, "Y–Si": 3.04}, "neighbours": {"Y": "6 Si (4 at 3.04 and 2 at 3.18 Å), 4 Sc (2 at 3.38 and 2 at 3.51 Å) and 5 Y (1 at 3.63 and 4 at 3.75 Å)", "Sc": "4 Si at 2.74 Å and 8 Y (4 at 3.38 and 4 at 3.51 Å)", "Si": "1 Si at 2.48 Å, 2 Sc at 2.74 Å and 6 Y (4 at 3.04 and 2 at 3.18 Å)"}, "lowest_mixture_of_other_formulas": [{"formula": "Y5Si3", "space_group": "P6_3/mcm", "share_of_atoms": 0.512, "formation_energy_eV_per_atom": -0.784, "structure_is_from": "the Materials Project"}, {"formula": "Y2Sc3Si4", "space_group": "P4_12_12", "share_of_atoms": 0.36, "formation_energy_eV_per_atom": -0.896, "structure_is_by_analogy": true}, {"formula": "Sc5Si3", "space_group": "P6_3/mcm", "share_of_atoms": 0.128, "formation_energy_eV_per_atom": -0.81, "structure_is_from": "the Materials Project"}], "energy_above_that_mixture_meV_per_atom": 44}, "structure": {"cell": {"a": 4.19, "b": 6.004, "c": 8.935}, "sites": [["Y", "4i", 0, 0, 0.2967], ["Sc", "2b", 0, 0.5, 0.5], ["Si", "4g", 0, 0.2932, 0]], "relaxed_in": "r²SCAN", "before_relaxation": {"source": "a calculated one from the Alexandria database", "space_group": "Immm", "cell": {"a": 4.207, "b": 5.984, "c": 8.895}, "sites": [["Y", "4i", 0, 0, 0.2982], ["Sc", "2b", 0, 0.5, 0.5], ["Si", "4g", 0, 0.2924, 0]]}}, "notes_on_the_results": {"notes": ["The crystal lies 47 meV per atom above another structure of this formula, one built by analogy with a form of Sm₂ScSi₂, in space group P4/mbm. That structure has a formation energy of −0.831 eV per atom and 22.3 Å³ per atom, and is listed with 10 atoms in its primitive cell. On its own mesh of k-points, that structure's gap is zero in r²SCAN."]}, "run_times": {"relaxation_and_ground_state": ["The learned potential PET-MAD, first guess at the structure, which DFT may not use (5 atoms): 15 s on 4 vCPUs (AMD EPYC).", "r²SCAN single point, 7 runs: from 8 s (5 atoms, 288 k-points, light settings) to 54 s (10 atoms, 144 k-points, spin-polarised, light settings) on 4 vCPUs (Intel Xeon), summing to 2.8 min.", "r²SCAN single point, 5 runs (10 atoms, spin-polarised): from 7 s (192 k-points, light settings) to 15 s (144 k-points, light settings) on 16 vCPUs, summing to 53 s.", "r²SCAN relaxation, 2 runs (spin-polarised, 5 steps): 8 s (5 atoms, 432 k-points) and 20 s (10 atoms, 180 k-points) on 16 vCPUs.", "r²SCAN single point with band energies (10 atoms, 384 k-points, bands at 282 k-points, spin-polarised): 18 s on 16 vCPUs (AMD EPYC).", "Together these used 38 vCPU-minutes."]}}